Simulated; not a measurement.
{"formula": "Sr2MnPd3Sb4", "space_group": "P-4m2", "property": "plasma frequency and Fermi velocity", "method": {"name": "r²SCAN", "program": "The DFT code and BoltzTraP2 26.3.1", "known_error": "In our tests on 28 metals, its plasma frequencies missed the measured ones by 13% in the median and were mostly too high, most of all in the magnets Fe and FeSn, at 1.7 and 2.6 times the measured."}, "notes": ["BoltzTraP2 interpolated the bands from 2079 irreducible k-points. The sums over the Fermi surface are at 300 K, without spin–orbit coupling. The plasma frequency is Drude's, unscreened. All electrons are taken to have one mean free path λ, which isn't calculated. Correlations that make electrons heavier are left out.", "These are the figures of the magnetic order that is given, and can change much with that order.", "The remaining notes are on the crystal's structure and ground state.", "r²SCAN can give a metal moments that are too large, or that the real one lacks, and can choose the wrong order."], "caution": "The crystal's structure or ground state is in some doubt; see the notes after the results.", "structure": {"cell": {"a": 4.619, "c": 11.14}, "sites": [["Sr", "2g", 0, 0.5, 0.2496], ["Mn", "1a", 0, 0, 0], ["Pd", "1b", 0.5, 0.5, 0], ["Pd", "2g", 0, 0.5, 0.6265], ["Sb", "1c", 0.5, 0.5, 0.5], ["Sb", "1d", 0, 0, 0.5], ["Sb", "2g", 0, 0.5, 0.8669]], "relaxed_in": "r²SCAN", "starting_structure": "a calculated one from the Alexandria database"}, "values": {"plasma_frequency_eV": 2.95, "rms_fermi_velocity_1e5_m_per_s": 4.84, "resistivity_times_mean_free_path_1e-16_ohm_m2": 30.3, "lowest_plasma_frequency_eV": 0.87, "highest_plasma_frequency_eV": 3.56, "resistivity_times_mean_free_path_along_best_axis_1e-16_ohm_m2": 20.9, "resistivity_times_mean_free_path_along_worst_axis_1e-16_ohm_m2": 276}, "ground_state": {"method": "r²SCAN", "program": "dft", "energy_above_hull_meV_per_atom": 4, "magnetic_order": "antiferromagnetic", "kind_of_order_is_decided_in_this_method": false}, "notes_on_the_results": {"notes": ["The plasma frequency is 3.56 eV in the ab plane and 0.87 along c, with a root mean square of 2.95. On their own k-mesh, these sums have 0.34 states per eV and atom at the Fermi level.", "The resistivity times λ is 20.9 × 10⁻¹⁶ Ω m² in the ab plane and 276 along c, with a harmonic mean of 30.3.", "The remaining notes are on the crystal's structure and ground state.", "The magnetic order is undecided, since the lowest states are too close to rank with confidence."]}, "run_times": {"this_property": ["r²SCAN single point with band energies, 18 runs (20 atoms, 256 k-points, spin-polarised): from 65 s (bands at 30 k-points) to 6.4 min (bands at 347 k-points) on 16 vCPUs (AMD EPYC), summing to 80 min.", "BoltzTraP2, band interpolation and Boltzmann transport, 6 runs (20 atoms, 20 bands): from 4 s (30 irreducible k-points) to 44 s (2,079 irreducible k-points) on 4 vCPUs (AMD EPYC), summing to 87 s.", "Together these used 22 vCPU-hours."]}}